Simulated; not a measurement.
{"formula": "SrCd2Sb2", "space_group": "P-3m1", "property": "relaxed structure and ground state", "method": {"name": "r²SCAN0", "program": "dft", "in_general": "The crystal is relaxed with density functional theory in a plane-wave PAW code, using r²SCAN0, a hybrid of r²SCAN with a quarter of exact exchange, with spin. DFT starts from a learned potential's guess (PET-MAD or PET-OMat) where that lies near the starting structure, and from the starting structure too where the guess goes far. A few collinear magnetic orders are tried wherever a moment survives, and the relaxation keeps the starting symmetry unless such an order lowers it. All this is at 0 K, for perfectly ordered crystals, without zero-point energy, spin–orbit coupling, a Hubbard U or long-range dispersion forces. Here r²SCAN relaxes each crystal first and searches its magnetic orders. r²SCAN0 then relaxes it again on a coarser k-mesh, and its energy is corrected to the usual mesh by the change that r²SCAN shows between the two. In HSE06, where we tested it, that leaves an error of about 2 meV per atom in an insulator, and up to 20 in a metal. Where both functionals give a crystal no moments and a gap of over 0.15 eV, and r²SCAN shows that the coarser mesh displaces its structure, that is corrected in the same way.", "caveats": ["r²SCAN0 is meant for wide gaps. In our tests, those that it put under 5 eV were 0.8 eV too wide on average."]}, "values": {"volume_Å3_per_atom": 30.51, "density_g_per_cm3": 6.05, "formation_energy_eV_per_atom": -0.74, "band_gap_eV": 1.43, "least_direct_gap_eV": 1.43, "magnetic_order": "none"}, "structure": {"cell": {"a": 4.731, "c": 7.868}, "sites": [["Sr", "1a", 0, 0, 0], ["Cd", "2d", "1/3", "2/3", 0.3688], ["Sb", "2d", "1/3", "2/3", 0.7475]], "relaxed_in": "r²SCAN0", "starting_structure": "a measured one from the Crystallography Open Database", "before_relaxation": {"space_group": "P-3m1", "cell": {"a": 4.709, "c": 7.822}, "sites": [["Sr", "1a", 0, 0, 0], ["Cd", "2d", "1/3", "2/3", 0.3692], ["Sb", "2d", "1/3", "2/3", 0.7492]]}}, "measured": ["Measured at an unlisted temperature: a = 4.709 Å and c = 7.822 Å (Zeitschrift für Naturforschung B 33, 382, 1978; COD 7221362). The relaxed volume is 1.5% larger. In the measured cell, the relaxed fractional coordinates put every atom within 0.02 Å of its measured place."], "notes_on_the_results": {"notes": ["Relaxed SrCd₂Sb₂: space group P-3m1, 5 atoms in the primitive cell, 30.51 Å³ per atom, 6.05 g/cm³", "Neighbours: Sr has 6 Sb at 3.38 Å and 6 Cd at 3.99 Å. Cd has 4 Sb (3 at 2.88 and 1 at 2.98 Å), 3 Cd at 3.42 Å and 3 Sr at 3.99 Å. Sb has 4 Cd (3 at 2.88 and 1 at 2.98 Å) and 3 Sr at 3.38 Å.", "Formation energy: −0.740 eV per atom, from fcc Sr (space group Fm-3m, ferromagnetic in the lowest state that our search found in r²SCAN0, unlike the real metal), hcp Cd (space group P6_3/mmc) and rhombohedral Sb (space group R-3m).", "Magnetism: no moments.", "r²SCAN had relaxed the crystal to 30.79 Å³ per atom.", "Band gap (r²SCAN0): 1.43 eV, direct, at Γ. On this structure r²SCAN's gap is 0.37 eV, and its least direct gap is 0.41 eV. r²SCAN0 is meant for wide gaps. In our tests, those that it put under 5 eV were 0.8 eV too wide on average."]}, "run_times": {"this_calculation": ["r²SCAN single point, 6 runs (5 atoms): from 6 s (75 k-points) to 13 s (288 k-points) on 4 vCPUs (Intel Xeon), summing to 57 s.", "r²SCAN relaxation (5 atoms, 144 k-points, 4 steps): 10 s on 4 vCPUs (Intel Xeon).", "r²SCAN0 relaxation (5 atoms, 75 k-points, 4 steps): 50 s on 16 vCPUs (Intel Xeon).", "r²SCAN single point with band energies, 3 runs (5 atoms, 196 k-points): from 7 s (bands at 13 k-points) to 18 s (bands at 125 k-points) on 4 vCPUs (Intel Xeon), summing to 32 s.", "r²SCAN0 single point (5 atoms, 144 k-points): 13 s on 16 vCPUs (AMD EPYC).", "r²SCAN0 single point with band energies (5 atoms, 144 k-points, bands at 2 k-points): 29 s on 16 vCPUs (AMD EPYC).", "Together these used 31 vCPU-minutes."]}}